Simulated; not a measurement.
{"formula": "Pd7CuAu4", "space_group": "P-1", "property": "relaxed structure and formation energy", "method": {"name": "r²SCAN", "program": "dft", "known_error": "On alloys and other crystals with few anions or none in our tests, it missed measured formation enthalpies by 0.05 eV per atom and volumes by 1.5% on average. Its competing phases and elements may have used any of our builds. Put on one zero, their energies agreed within 0.13 meV per atom in nine of ten, but about one magnetic run in fifty ended in another state."}, "notes": ["A learned potential took the relaxation's first steps, and DFT finished it. No distortion of lower symmetry was looked for, except any that an order of spins or orbitals brings, so the crystal may be unstable against one.", "The values with spin–orbit coupling rest on a further run, with no atom moved and the spins started along c. All the others leave it out.", "The hull is built from a list of measured and predicted phases of these elements, in the same method. Most of those were relaxed by a learned potential and then loosely by DFT, which in a few left the potential's cell as it was.", "In our tests the cohesive energies of 22 transition metals missed by 0.4 eV per atom on average, and a compound carries its elements' errors in proportion.", "The states at the Fermi level are averaged over about 0.1 eV.", "A label such as Pd1 counts that element's sites, in the structure's order.", "The formation energy is relative to fcc Pd (ferromagnetic in r²SCAN, unlike the real metal; the moments lower that metal by about 10 meV per Pd atom), fcc Cu and fcc Au.", "Our list of phases has no other structure of this formula, so none was compared."], "caution": "Some of these results are doubtful; see the notes after them.", "values": {"formation_energy_eV_per_atom": -0.077, "energy_above_hull_meV_per_atom": 18, "cohesive_energy_eV_per_atom": 3.93, "band_gap_eV": 0.0, "states_at_fermi_level_per_eV_per_atom": 0.84, "unenhanced_sommerfeld_coefficient_mJ_per_K2_per_mol_of_atoms": 1.98, "density_g_per_cm3": 14.21, "volume_Å3_per_atom": 15.55, "magnetic_order": "ferromagnetic", "kind_of_order_is_decided_in_this_method": false, "net_moment_μB_per_formula_unit": 0.62, "formation_energy_with_spin_orbit_eV_per_atom": -0.086, "band_gap_with_spin_orbit_eV": 0.0, "dimensions_of_bonding": 3, "is_polar": false, "nearest_neighbours_Å": {"Pd–Pd": 2.73, "Cu–Au": 2.75, "Pd–Au": 2.76}, "neighbours": {"Pd1": "6 Pd (2 at 2.76 and 4 at 2.82 Å), 4 Au (2 at 2.78 and 2 at 2.80 Å) and 2 Cu at 2.80 Å [cuboctahedron]", "Pd2 and Pd3": "5 Pd at 2.75 to 2.91 Å, 1 Cu at 2.75 to 2.76 Å and 6 Au at 2.76 to 2.88 Å [cuboctahedron]", "Pd4": "7 Pd at 2.73 to 2.86 Å, 2 Cu at 2.78 and 2.80 Å and 3 Au (1 at 2.78, 1 at 2.80 and 1 at 2.81 Å) [cuboctahedron]", "Cu": "2 Au at 2.75 Å and 10 Pd at 2.75 to 2.80 Å [cuboctahedron]", "Au1": "9 Pd at 2.79 to 2.86 Å and 3 Au at 2.82 Å [cuboctahedron]", "Au2": "1 Cu at 2.75 Å, 8 Pd at 2.76 to 2.88 Å and 3 Au (2 at 2.82 and 1 at 2.86 Å) [cuboctahedron]"}, "lowest_mixture_of_other_formulas": [{"formula": "PdAu", "space_group": "I4_1/amd", "share_of_atoms": 0.5, "formation_energy_eV_per_atom": -0.111, "structure_is_from": "our own calculations"}, {"formula": "Pd3Au", "space_group": "Pm-3m", "share_of_atoms": 0.333, "formation_energy_eV_per_atom": -0.055, "structure_is_from": "the Materials Project"}, {"formula": "PdCu", "space_group": "Pm-3m", "share_of_atoms": 0.167, "formation_energy_eV_per_atom": -0.124, "structure_is_from": "the Materials Project"}], "energy_above_that_mixture_meV_per_atom": 18}, "structure": {"cell": {"a": 4.862, "b": 5.598, "c": 7.387, "alpha": 100.45, "beta": 108.94, "gamma": 90.32}, "sites": [["Pd", "1a", 0, 0, 0], ["Pd", "2i", 0.1656, 0.4176, 0.6729], ["Pd", "2i", 0.3282, 0.829, 0.326], ["Pd", "2i", 0.499, 0.7445, 0.0013], ["Cu", "1c", 0, 0.5, 0], ["Au", "2i", 0.1719, 0.9186, 0.6685], ["Au", "2i", 0.3276, 0.3364, 0.3275]], "relaxed_in": "r²SCAN", "before_relaxation": {"source": "a calculated one from the Alexandria database", "space_group": "P-1", "cell": {"a": 4.917, "b": 5.672, "c": 7.478, "alpha": 100.55, "beta": 109.02, "gamma": 90.3}, "sites": [["Pd", "1a", 0, 0, 0], ["Pd", "2i", 0.166, 0.4175, 0.6732], ["Pd", "2i", 0.3286, 0.8294, 0.3265], ["Pd", "2i", 0.4984, 0.7446, 0.0016], ["Cu", "1c", 0, 0.5, 0], ["Au", "2i", 0.1716, 0.9184, 0.6685], ["Au", "2i", 0.3278, 0.3364, 0.3279]]}}, "notes_on_the_results": {"notes": ["The magnetic order is undecided, since the lowest states are too close to rank with confidence. DFT often gives a metal weak moments that the real one lacks, so this one's may not be real.", "Its states at the Fermi level have no value with spin–orbit coupling, since the ground state and the further runs with it and without it don't all have the same net moment, which may or may not be the coupling's doing.", "The moments vanish in a run with spin–orbit coupling, so the magnetic order that is given may exist only without it."]}, "run_times": {"relaxation_and_ground_state": ["The learned potential PET-MAD, first guess at the structure, which DFT may not use (12 atoms): 13 s on 4 vCPUs (AMD EPYC).", "r²SCAN single point (12 atoms, 48 k-points, spin-polarised): 22 s on 4 vCPUs (AMD EPYC).", "r²SCAN single point, 13 runs: from 14 s (12 atoms, 210 k-points, spin-polarised, light settings) to 68 s (24 atoms, 108 k-points, spin-polarised, light settings) on 16 vCPUs, summing to 6.1 min.", "r²SCAN relaxation (12 atoms, 240 k-points, spin-polarised, 5 steps): 55 s on 16 vCPUs (Intel Xeon).", "r²SCAN single point with band energies, 2 runs (12 atoms, 540 k-points, bands at 290 k-points, spin-polarised): 93 s to 1.7 min each on 16 vCPUs.", "r²SCAN single point with density of states, 2 runs (12 atoms, 96 k-points, 768-point k-mesh for the density of states, spin-polarised): 59 to 67 s each on 16 vCPUs (Intel Xeon).", "r²SCAN+SOC single point with density of states (12 atoms, 96 k-points, 768-point k-mesh for the density of states): 4.2 min on 16 vCPUs (Intel Xeon).", "Together these used 4.4 vCPU-hours."]}}